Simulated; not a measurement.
{"formula": "SnP3O9", "space_group": "P-6c2", "property": "band gap and magnetic moments under pressure", "method": {"name": "r²SCAN, from cells of slightly less and more volume with the shape and atoms relaxed, at 0 K", "program": "dft", "known_error": "In our tests of r²SCAN on nine mostly stiff crystals without moments, the gap's dE/d ln V was on average 1.0 eV from the measured one and its dE/dP 7 meV per GPa, though a soft crystal's error per GPa can be many times that, and those tests say nothing of a magnet's slopes."}, "notes": ["The slopes leave out spin–orbit coupling, which can change them.", "The remaining notes are on the crystal's structure and ground state.", "r²SCAN can choose the wrong magnetic order, or give one to a crystal that really has none."], "caution": "Some of these results are doubtful; see the notes after them.", "values": {"gap_slope_with_pressure_meV_per_GPa": -36.7, "gap_slope_with_log_volume_eV": 0.9, "least_direct_gap_slope_with_log_volume_eV": 0.93, "log_moment_slope_with_log_volume": 1.37, "hydrostatic_bulk_modulus_GPa": 24.6}, "structure": {"cell": {"a": 6.765, "c": 10.203}, "sites": [["Sn", "2a", 0, 0, 0], ["P", "6k", 0.1085, 0.3925, 0.25], ["O", "6k", 0.1021, 0.6247, 0.25], ["O", "12l", 0.2638, -0.0049, 0.1251]], "relaxed_in": "r²SCAN", "starting_structure": "a calculated one from the Materials Project"}, "ground_state": {"method": "r²SCAN", "program": "dft", "energy_above_hull_meV_per_atom": 94, "band_gap_eV": 0.54, "band_gap_with_spin_orbit_eV": 0.53, "magnetic_order": "antiferromagnetic"}, "notes_on_the_results": {"notes": ["With 2% less and more volume (steps of 0.02 in ln V), and the shape and atoms relaxed, in the same magnetic order, the pressure changes by +0.52 and −0.47 GPa, which is a bulk modulus of 24.6 GPa. Each 1% of volume changes a by 0.39% and c by 0.22%.", "The r²SCAN gap changes by −18 meV when squeezed and by +18 meV when stretched, so dE/d ln V is 0.90 eV and dE/dP is −36.7 meV per GPa.", "The least direct gap changes by −18 meV when squeezed and by +19 meV when stretched, so its dE/d ln V is 0.93 eV and its dE/dP is −37.6 meV per GPa.", "The integral of the spin density's size, which is 0.06 μB per atom, changes by −2.70% when squeezed and by +2.79% when stretched, so d ln m/d ln V is 1.37.", "A small strain leads to a lower energy, so the structure may be unstable, and these results are for it with its symmetry kept.", "A slope of under 1 eV in the volume is within the method's error, so even its sign is unsure.", "The remaining notes are on the crystal's structure and ground state.", "Another structure of this formula, one from the Materials Project in space group P312, lies 61 meV per atom below the crystal.", "Where a spin is spread over several atoms, as here, the gap in r²SCAN was typically about half of HSE06's in our tests.", "By the formula's charges, its Sn has a partly filled s shell, so in the real crystal those ions may split into two valences, and have no moments. In our tests the lowest forms of BaBiO₃, SrBiO₃ and BiO₂ had two Bi sites and no moments."]}, "run_times": {"this_property": ["r²SCAN relaxation in a fixed cell, 8 runs (52 atoms, 54 k-points, spin-polarised): from 74 s (2 steps) to 2.6 min (5 steps) on 16 vCPUs (Intel Xeon), summing to 16 min.", "r²SCAN single point with band energies, 3 runs (52 atoms, 54 k-points, bands at 20 k-points, spin-polarised): 78 s to 2.0 min each on 16 vCPUs (Intel Xeon), summing to 5.3 min.", "Together these used 5.7 vCPU-hours."]}}